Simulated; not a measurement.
{"formula": "CsAuI3", "space_group": "I4/mmm", "property": "the gap and the moments in HISS, a hybrid with two range separations", "method": {"name": "a middle-range hybrid, starting from the crystal as relaxed in r²SCAN+rVV10", "program": "dft", "run_in": "HISS", "in_general": "HISS has exact exchange only at middle range (Lucero et al., 2012). Spin–orbit coupling and zero-point motion are left out. Allowing for those, in our tests it usually beat HSE06 in main-group semiconductors above 1.5 eV (tetrahedral ones mostly within 0.3), copper and silver halides, and wide-gap ionic crystals, though there it stays too narrow. Narrower gaps were too wide, and transition-metal oxides' by up to 3 eV. The DFT code gives the levels and the moments, and our own scripts find the band edges among them.", "caveats": ["Spin–orbit coupling, which is left out, may narrow this gap. In our tests on 207 iodides, pooled over methods from PBE and r²SCAN to hybrids and G₀W₀, it took 0.2 eV off the gap in the median, and up to 0.5.", "The authors of HISS fitted its three parameters partly to the band gaps of a small set of solids, and this crystal may have been among them."]}, "notes": ["The DFT code calculated the crystal as relaxed in r²SCAN+rVV10, with no atom moved, in HISS, which has exact exchange only at middle range, on PBE: at most 36%, where two electrons are 0.8 Å apart, and none where they meet or are far apart."], "structure": {"cell": {"a": 8.216, "c": 11.992}, "sites": [["Cs", "4d", 0, 0.5, 0.25], ["Au", "2a", 0, 0, 0], ["Au", "2b", 0, 0, 0.5], ["I", "4e", 0, 0, 0.2183], ["I", "8h", 0.2689, 0.2689, 0]], "relaxed_in": "r²SCAN+rVV10", "starting_structure": "a measured one from the Crystallography Open Database"}, "values": {"band_gap_by_HISS_in_eV": 0.9, "excess_of_the_least_direct_gap_over_the_band_gap_by_HISS_in_eV": 0.03}, "notes_on_the_results": {"notes": ["Band gap (HISS): 0.90 eV, indirect, from a point near k = (0.4, 0, 0) to a point near k = (0.49, 0, 0.01). At their nearest, the two edges' k-points lie 0.07 Å⁻¹ apart. The least direct gap is 0.93 eV, at a point near k = (0.45, 0, 0). Spin–orbit coupling, which is left out, may narrow this gap. In our tests on 207 iodides, pooled over methods from PBE and r²SCAN to hybrids and G₀W₀, it took 0.2 eV off the gap in the median, and up to 0.5. r²SCAN+rVV10's own gap is 0.54 eV, and its least direct gap is 0.56 eV. Here k is in the reciprocal axes of the conventional cell."]}, "run_times": {"this_calculation": ["HISS single point with band energies (10 atoms, 75 k-points, bands at 6 k-points): 3.9 min on 16 vCPUs (AMD EPYC)."]}}